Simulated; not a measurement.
{"formula": "Zr3Pd4Sb4", "space_group": "I-42m", "property": "spin–orbit splittings at the band edges", "method": {"name": "r²SCAN with spin–orbit coupling", "program": "dft", "known_error": "In our tests on 11 semiconductors with no atom heavier than tellurium, r²SCAN's split-off energies were typically 5% under the measured ones (in Carrier and Wei, arXiv:cond-mat/0403409), while its gaps are usually too narrow, and its spin splittings have had only one test against measurement (Sakano et al., arXiv:1205.3005)."}, "notes": ["The bands, and so the gap, were made self-consistent with spin–orbit coupling, with no atom moved.", "Coordinates of k are in the reciprocal axes of the conventional cell."], "caution": "The crystal's structure or ground state is in some doubt; see the notes after the results.", "structure": {"cell": {"a": 6.347, "c": 12.518}, "sites": [["Zr", "2a", 0, 0, 0], ["Zr", "4d", 0, 0.5, 0.25], ["Pd", "8i", 0.2401, 0.2401, 0.1288], ["Sb", "4c", 0, 0.5, 0], ["Sb", "4e", 0, 0, 0.2604]], "relaxed_in": "r²SCAN", "starting_structure": "a calculated one from the Open Quantum Materials Database"}, "values": {"r²SCAN_gap_without_the_coupling_eV": 0.82, "r²SCAN_gap_with_the_coupling_eV": 0.78, "valence_top_at": "Γ", "conduction_bottom_at": "zone-boundary point k = (0, 0, 1)", "valence_spin_splitting_meV": 0, "valence_spin_splitting_coefficient_α_eV_Å": 0.08, "conduction_spin_splitting_meV": 0, "conduction_spin_splitting_coefficient_α_eV_Å": 0.08}, "ground_state": {"method": "r²SCAN", "program": "dft", "energy_above_hull_meV_per_atom": 0, "magnetic_order": "none"}, "notes_on_the_results": {"notes": ["Without the coupling, neither edge is a threefold level that lies clear of the other bands, so no split-off energy is given.", "Spins at the valence edge: the band's two branches lie within 1 meV of each other. Near Γ they part by 2αk, with a linear coefficient α of 0.08 eV Å across [0 0 1] and next to nothing along it. The two branches carry next to no spin.", "Spins at the conduction edge: the band's two branches lie within 1 meV of each other. Near the zone-boundary point k = (0, 0, 1) they part by 2αk, with a linear coefficient α of 0.08 eV Å across [0 0 1] and next to nothing along it. The spins turn the opposite way to k as k goes round the point, in Dresselhaus's pattern. Their component along any one axis makes up at most 50% of their squared length, with each direction of k weighted by its splitting squared. Rashba's pattern makes up 0% of the spins' squared length, with the same weights.", "The remaining notes are on the crystal's structure and ground state.", "Without spin–orbit coupling, a narrow gap in r²SCAN of a compound of Sb, Te, Hg or Tl can be too wide as well as too narrow."]}, "run_times": {"this_property": ["r²SCAN+SOC single point with band energies (11 atoms, 75 k-points, with a search for the band edges over many further k-points): 51 s on 16 vCPUs (AMD EPYC)."]}}